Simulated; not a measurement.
{"guest": "F", "face": "NiSi(111)", "about": "F on the face and between the atoms under it. That bears on whether it gathers at the face of a growing film of NiSi, or is buried in it. The face was cut from the crystal with a = 5.16, b = 3.36, c = 5.60 Å, with Ni and Si outermost.", "coverage": "8 F atoms in the cell, or 10.4 on each nm². One goes under the face while the others stay on their sites.", "method": "Plane-wave PAW DFT in VASP 6.6.1, with its usual datasets at 450 eV. rev-vdW-DF2 made the structures, from the proposals of the learned potential PET-MAD. RPBE, BEEF-vdW and r²SCAN+rVV10 are single points on those, with all lengths scaled to each one's own lattice. The face is an ideal one, in a small cell with no other defect, and energies are electronic unless they say otherwise. The slab is Ni36Si40, 10.7 Å thick with its lowest 26 atoms held, in a cell of 0.77 nm² by 24.3 Å. Its k-mesh is 2×3 shifted for structures and 4×5 shifted for energies, which are extrapolated from a Gaussian smearing of 0.2 eV, and have a dipole correction. The slab's runs have no spin, and each state was tested for a magnet from one start in rev-vdW-DF2. As the clean slab relaxed, an atom moved by 0.33 Å from the ideal cut. Against rev-vdW-DF2's, lengths are +1.0% in RPBE, +0.5% in BEEF-vdW, -0.8% in r²SCAN+rVV10. A depth is measured from the surface that a ball of radius 4 Å traces as it rolls over the film's nuclei. An atom is on the face where that is negative, shallow down to 2.15 Å, and deep from there to 4.3 Å.", "search": "PET-MAD relaxed 64 layers on the lone atom's sites, and DFT 3 of them. The layer is the lowest whose atoms all stay apart and on the face. The atom that goes under is PET-MAD's most weakly bound, among those whose removal moves no other by over 0.9 Å, if there are any. DFT relaxed the lowest few of each zone, and also started in up to three shallow holes where PET-MAD has no minimum. A zone's state is the lowest that ended there. Any structure in which whole planes of the film had slid was set aside, even if lower, since these values are for the unfaulted film. PET-MAD then tried 192 bands between near minima, and 96 pushes of the atom. A top is the highest saddle that DFT converged on the lowest route that was found between two states, and was followed down on both sides. A route may begin at any site on the face whose depth is less than −0.8 Å, since moves along the face are taken to be easier. A lower state or route may exist, and a hop this near the face needn't have the bulk's barrier. Last, as a test, each buried state with a film atom over 0.6 Å off its clean site was shaken at random, by about 0.08 Å an atom, and relaxed again. One such shake can miss an unstable state.", "known_errors": ["Our check against measurements, mostly quoted ones, had only lone atoms in pure metals, with no halogen and only two on a lattice site. It added the interstitials' zero-point energies. For the deepest H's energy against the enthalpy of solution in the bulk, in 14 cases (H), rev-vdW-DF2 was off by a mean 0.11 eV (24% of their mean size), and by 21% in the changes between them, which met our mark. The first figure is 42% in RPBE, 52% in BEEF-vdW and 23% in r²SCAN+rVV10. For the face's state against the deepest, beside the enthalpy of segregation, in 15 cases (C, S, Si and H), rev-vdW-DF2 was off by a mean 0.29 eV (23% of their mean size), and by 56% in the changes between them, which missed our mark. The first figure is 25% in RPBE, 25% in BEEF-vdW and 30% in r²SCAN+rVV10. Those on a lattice site were off by 0.70 eV (50%) and 0.75 eV (79%), against measurements that we had marked beforehand as weak.", "For the barriers against measured ones, most of which are of diffusion in the bulk and were set beside the inner hop's, in 15 cases (C, H, N and O), rev-vdW-DF2 was off by a mean 0.24 eV (18% of their mean size), and by 34% in the changes between them, which missed our mark. The first figure is 17% in RPBE, 19% in BEEF-vdW and 19% in r²SCAN+rVV10.", "In random samples, the differences between a case's states and tops moved by a mean 0.01 eV (1% of their mean size) and at most 0.10 eV, in 174 cases, with two more k-points each way in rev-vdW-DF2. Lone atoms' formation energies then moved by a mean 0.01 eV (1% of their mean size) and at most 0.14 eV, in 171 cases. The Bader charges' grid wasn't tested.", "Our DFT code, a second code with its own datasets, differed on the energies between states and tops by a mean 0.02 eV (1% of their mean size) and at most 0.14 eV, in 122 cases, and in r²SCAN+rVV10 by a mean 0.02 eV (1% of their mean size) and at most 0.15 eV, in 122 cases. It didn't repeat the formation energies.", "On lattice sites, a larger slab moved those differences in rev-vdW-DF2 by a mean 0.11 eV (13% of their mean size) and at most 0.53 eV, in 18 cases, and the formation energies by a mean 0.09 eV (5% of their mean size) and at most 0.59 eV, in 20 cases.", "Between the atoms, a larger slab moved those differences in rev-vdW-DF2 by a mean 0.08 eV (4% of their mean size) and at most 0.37 eV, in 9 cases, and the formation energies by a mean 0.05 eV (4% of their mean size) and at most 0.20 eV, in 9 cases.", "With three times the starts, on the same potential, 1 of 119 states and 1 of 15 tops were new or over 0.05 eV lower."], "states": {"on the face": {"mean_formation_energy_eV": {"from": "HF less ½ H2, in the gas", "rev-vdW-DF2": -1.2, "RPBE": -0.97, "BEEF-vdW": -1.18, "r²SCAN+rVV10": -1.36, "range": "0.39 eV, 33% of their mean size", "signs": "agree"}, "in_rev-vdW-DF2": {"depth_Å": -1.64, "height_over_the_clean_face's_outermost_atoms_Å": 1.47, "nearest_neighbours_Å": {"Si": [1.64]}, "nearest_other_guest_Å": 2.71, "bader_charge_e": -0.81, "largest_move_of_a_film_atom_Å": 0.48, "strain_energy_of_the_film_without_its_guests_on_the_structures_mesh_eV": 1.7, "wavenumbers_cm-1": "120 168 611", "it_and_its_neighbours_Å": "F 0.00 0.00 1.47; Si 0.19 0.17 -0.15; F 4.85 1.08 1.45; F 2.64 -2.42 1.48; F 1.95 2.43 1.57; F -2.67 1.38 1.48; F -2.89 -1.37 1.57; F -4.84 -3.80 1.47; F 0.01 -2.71 1.45"}}, "shallow": {"energy_over_that_on_the_face_eV": {"rev-vdW-DF2": 2.95, "RPBE": 2.98, "BEEF-vdW": 2.92, "r²SCAN+rVV10": 3.16, "range": "0.24 eV, 8% of their mean size", "signs": "agree"}, "in_rev-vdW-DF2": {"depth_Å": 2.02, "height_over_the_clean_face's_outermost_atoms_Å": -2.33, "nearest_neighbours_Å": {"Si": [1.74], "Ni": [2.06, 2.06]}, "nearest_other_guest_Å": 4.6, "bader_charge_e": -0.88, "largest_move_of_a_film_atom_Å": 0.98, "strain_energy_of_the_film_without_its_guests_on_the_structures_mesh_eV": 4.25, "wavenumbers_cm-1": "161 282 452", "it_and_its_neighbours_Å": "F 0.00 0.00 -2.33; Si 1.04 -0.93 -3.36; Ni -1.39 -0.16 -0.83; Ni -0.12 2.01 -2.79; F 2.47 -3.49 1.54; F -0.49 1.46 2.00; F -0.47 -2.02 1.80; F 5.07 -2.95 1.60; F 4.17 1.94 1.64; F 2.43 -0.66 1.67; F -3.25 0.80 1.77"}}, "deep": {"energy_over_that_on_the_face_eV": {"rev-vdW-DF2": 2.5, "RPBE": 2.56, "BEEF-vdW": 2.53, "r²SCAN+rVV10": 2.62, "range": "0.12 eV, 5% of their mean size", "signs": "agree"}, "in_rev-vdW-DF2": {"depth_Å": 3.16, "height_over_the_clean_face's_outermost_atoms_Å": -3.51, "nearest_neighbours_Å": {"Si": [1.81], "Ni": [2.08, 2.18]}, "nearest_other_guest_Å": 5.58, "bader_charge_e": -0.86, "largest_move_of_a_film_atom_Å": 1.33, "strain_energy_of_the_film_without_its_guests_on_the_structures_mesh_eV": 3.22, "wavenumbers_cm-1": "170 247 364", "it_and_its_neighbours_Å": "F 0.00 0.00 -3.51; Si 0.51 0.65 -1.90; Ni -1.40 -1.42 -4.07; Ni 0.46 0.07 -5.63; F 2.14 -2.82 1.65; F -0.68 1.75 1.94; F -0.95 -1.34 1.83; F 4.72 -2.27 1.53; F 3.90 2.59 1.58; F 2.07 0.06 1.67; F -3.47 1.50 1.65"}}}, "barriers": {"rates": "By transition-state theory for one atom, at kT/h over the highest in free energy of the top and the two states, with no tunnelling or count of equivalent paths. Only that atom vibrates, harmonically and as in rev-vdW-DF2, with modes under 50 cm⁻¹ raised to that. At a top it has the two modes across its own motion.", "°C": [200, 300, 400], "from the face to the shallow state": {"route": "PET-MAD's route has 6 saddles, of which DFT tried the highest 3. DFT tried the tops of 2 routes.", "inward": {"barrier_eV": {"rev-vdW-DF2": 3.03, "RPBE": 3.06, "BEEF-vdW": 3.02, "r²SCAN+rVV10": 3.26, "range": "0.24 eV, 8% of their mean size"}, "rev-vdW-DF2_zero_point_change_to_the_top_eV": -0.02, "rev-vdW-DF2_prefactor_at_300_°C_per_s": "3.2e+12", "log10_rate_constant_per_s": {"rev-vdW-DF2": [-19.7, -14.0, -10.1], "RPBE": [-20.0, -14.3, -10.3], "BEEF-vdW": [-19.5, -13.9, -9.9], "r²SCAN+rVV10": [-22.1, -16.0, -11.8], "range": [2.6, 2.1, 1.9]}}, "outward": {"barrier_eV": {"rev-vdW-DF2": 0.08, "RPBE": 0.09, "BEEF-vdW": 0.09, "r²SCAN+rVV10": 0.1, "range": "0.02 eV, of values near zero"}, "rev-vdW-DF2_zero_point_change_to_the_top_eV": -0.02, "rev-vdW-DF2_prefactor_at_300_°C_per_s": "5.2e+12", "log10_rate_constant_per_s": {"rev-vdW-DF2": [12.0, 12.1, 12.2], "RPBE": [11.9, 12.1, 12.2], "BEEF-vdW": [11.9, 12.1, 12.2], "r²SCAN+rVV10": [11.8, 12.0, 12.1], "range": [0.2, 0.1, 0.1]}}, "top_in_rev-vdW-DF2": {"depth_Å": 1.57, "height_over_the_clean_face's_outermost_atoms_Å": -1.88, "nearest_neighbours_Å": {"Si": [1.74], "Ni": [2.0]}, "nearest_other_guest_Å": 4.25, "bader_charge_e": -0.89, "largest_move_of_a_film_atom_Å": 1.1, "strain_energy_of_the_film_without_its_guests_on_the_structures_mesh_eV": 4.11, "wavenumbers_cm-1": "201 437", "it_and_its_neighbours_Å": "F 0.00 0.00 -1.88; Si 0.79 -0.50 -3.34; Ni -1.65 0.08 -0.75; F 2.27 -3.31 1.53; F -0.74 1.80 2.04; F -0.74 -1.87 1.87; F 4.85 -2.72 1.55; F 3.98 2.18 1.59; F 2.32 -0.42 1.74; F -3.54 1.00 1.81"}, "minima_on_its_two_sides_in_rev-vdW-DF2": {"outer": {"is": "shallow", "depth_Å": 1.27, "eV_against_the_top_on_the_structures_mesh": -0.12}, "inner": {"is": "shallow", "depth_Å": 2.02, "eV_against_the_top_on_the_structures_mesh": -0.08}}}, "from the shallow state to the deep state": {"route": "PET-MAD's route has 2 saddles, of which DFT tried the highest 2. DFT tried the tops of 2 routes.", "inward": {"no_single_barrier_or_rate": "In rev-vdW-DF2 on the structures' mesh, the route passes a minimum 0.18 eV under this state, at a depth of 2.4 Å, from which it has to climb 0.39 eV. That minimum would hold the atom, and the top's height wouldn't give the time that this way takes."}, "outward": {"rev-vdW-DF2_zero_point_change_to_the_top_eV": 0.0, "rev-vdW-DF2_prefactor_at_300_°C_per_s": "3.6e+12", "log10_rate_constant_per_s": {"rev-vdW-DF2": [5.5, 6.8, 7.6], "RPBE": [6.0, 7.2, 8.0], "BEEF-vdW": [6.0, 7.2, 8.0], "r²SCAN+rVV10": [4.4, 5.9, 6.9], "range": [1.6, 1.3, 1.1]}}, "top_in_rev-vdW-DF2": {"height_over_the_clean_face's_outermost_atoms_Å": -2.69, "nearest_neighbours_Å": {"Si": [1.72], "Ni": [1.97]}, "nearest_other_guest_Å": 4.61, "bader_charge_e": -0.9, "largest_move_of_a_film_atom_Å": 1.12, "strain_energy_of_the_film_without_its_guests_on_the_structures_mesh_eV": 4.07, "wavenumbers_cm-1": "246 480", "it_and_its_neighbours_Å": "F 0.00 0.00 -2.69; Si 1.45 0.94 -2.62; Ni -0.55 -1.18 -4.17; F 3.05 -2.76 1.44; F 0.07 2.79 2.19; F 0.13 -0.96 1.81; F -4.45 -1.94 1.49; F 4.63 2.92 1.53; F 3.19 0.19 1.74; F -2.60 1.92 1.71"}, "minima_on_its_two_sides_in_rev-vdW-DF2": {"outer": {"is": "deep", "depth_Å": 2.41, "eV_against_the_top_on_the_structures_mesh": -0.39}, "inner": {"is": "deep", "depth_Å": 3.17, "eV_against_the_top_on_the_structures_mesh": -0.68}}}}, "doubts": ["Some of these results are doubtful; see the notes after them."], "notes_on_the_results": {"doubts": ["The state on the face isn't the lowest that was found. A structure with one of the film's atoms moved by over 1.5 Å lies 0.13 eV lower, in rev-vdW-DF2 on the structures' mesh, and such structures weren't sought for themselves.", "The shallow state isn't the lowest that was found. A structure with a further guest on another site lies 0.48 eV lower, in rev-vdW-DF2 on the structures' mesh, and such structures weren't sought for themselves.", "The deep state has one of the film's atoms 1.3 Å off its site, so its energy includes that rearrangement.", "The top before the deep state isn't on PET-MAD's lowest route, which gave none in DFT, so it may be too high. The path has a hump, at which no saddle was found.", "The top before the deep state has a minimum on its outer side that lies 0.18 eV under that side's state, so the barrier from there is that much higher.", "The top before the deep state is mainly a motion of other atoms than the one that goes in, so its prefactors are rough."]}, "run_times": ["rev-vdW-DF2 single points on a crystal at several volumes in VASP (8 atoms): 1,259 s on 16 vCPUs (AMD EPYC).", "RPBE single points on a crystal at several volumes in VASP (8 atoms): 200 s on 16 vCPUs (AMD EPYC).", "BEEF-vdW single points on a crystal at several volumes in VASP (8 atoms): 592 s on 16 vCPUs (AMD EPYC).", "r²SCAN+rVV10 single points on a crystal at several volumes in VASP (8 atoms): 719 s on 16 vCPUs (AMD EPYC).", "a search with the learned potential PET-MAD, 12 runs (76 to 84 atoms): 14 to 8,087 s each on 16 vCPUs (AMD EPYC).", "rev-vdW-DF2 relaxation of a slab in VASP, with the learned potential PET-MAD choosing the steps, 26 runs (76 to 84 atoms): 378 to 3,355 s each on 16 vCPUs (AMD EPYC, Intel Xeon).", "rev-vdW-DF2 single point on a slab in VASP, with Bader's charges by critic2, 10 runs (76 to 84 atoms): 580 to 1,431 s each on 16 vCPUs (AMD EPYC, Intel Xeon).", "RPBE, BEEF-vdW and r²SCAN+rVV10 single points on a slab in VASP, 9 runs (76 to 84 atoms): 3,522 to 6,806 s each on 16 vCPUs (AMD EPYC, Intel Xeon).", "rev-vdW-DF2 test for spin in VASP (76 atoms): 4,757 s on 16 vCPUs (AMD EPYC).", "rev-vdW-DF2 test for spin, force constants of a guest, and single point without it in VASP, 8 runs (84 atoms): 1,373 to 3,055 s each on 16 vCPUs (AMD EPYC, Intel Xeon).", "rev-vdW-DF2 search for a saddle in VASP, with the learned potential PET-MAD choosing the steps, 22 runs (84 atoms): 603 to 4,486 s each on 16 vCPUs (AMD EPYC, Intel Xeon).", "rev-vdW-DF2 band between two minima in VASP, with the learned potential PET-MAD choosing the steps, 7 runs (84 atoms): 2,405 to 7,167 s each on 32 vCPUs (AMD EPYC, Intel Xeon).", "rev-vdW-DF2 relaxations from a saddle's two sides in VASP, with the learned potential PET-MAD choosing the steps, 2 runs (84 atoms): 1,167 to 2,098 s each on 16 vCPUs (AMD EPYC).", "rev-vdW-DF2 relaxation of a molecule, and its single points in four functionals, in VASP, 2 runs (2 atoms): 132 to 278 s each on 16 vCPUs (AMD EPYC, Intel Xeon)."]}